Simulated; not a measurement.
{"formula": "Cs2CuBrCl3", "space_group": "I4mm", "property": "magnetic ordering temperature, exchange couplings and magnons", "method": {"name": "r²SCAN+U+rVV10 (U = 3 eV on Cu) fit to collinear orders' energies, with a classical Monte Carlo", "program": "The DFT code and UppASD 6.0.2", "known_error": "Our tests had too few crystals with such spins to give its error."}, "notes": ["The couplings are from the energies of collinear orders, with the relaxed crystal held. 12 runs were made, in cells of up to 28 atoms. The k-meshes have 24 to 60 points.", "Without a U, this fit gave KCuF₃ five times its measured temperature, so with spins on Cu its temperatures may be far too high.", "The Curie–Weiss temperature is much rougher than an ordering temperature, and can have the wrong sign where couplings compete.", "A coupling's neighbours are the number of such pairs that an atom of its first site has, on average.", "With the same couplings, quantum spins S would have mean-field and Curie–Weiss temperatures (S + 1)/S times as large as these classical ones.", "With a U the couplings and magnons may still be too strong. Classical spins order too low, which can hide that in the temperature.", "The remaining notes are on the crystal's structure and ground state.", "In our tests on five chlorides and bromides, the gap in r²SCAN with a U was up to 1.5 eV too narrow.", "r²SCAN+U+rVV10 can choose the wrong magnetic order, or give one to a crystal that really has none."], "caution": "Some of these results are doubtful; see the notes after them.", "values": {"neel_temperature_K": 23, "mean_field_temperature_K": 68, "curie_weiss_temperature_K": -104, "model_keeps_the_order": true, "magnon_bandwidth_meV": 35, "fastest_magnon_speed_km_per_s": 19, "mean_spins_with_what_they_induce_μB": {"Cu": 1.0}, "chief_couplings": [{"pair": "Cu–Cu", "distance_Å": 5.14, "neighbours": 4, "spins": "opposed", "J_meV": -5.57}, {"pair": "Cu–Cu", "distance_Å": 7.27, "neighbours": 4, "spins": "parallel", "J_meV": -1.16}]}, "structure": {"cell": {"a": 5.144, "c": 16.367}, "sites": [["Cs", "2a", 0, 0, 0], ["Cs", "2a", 0, 0, 0.2771], ["Cu", "2a", 0, 0, 0.634], ["Br", "2a", 0, 0, 0.7831], ["Cl", "2a", 0, 0, 0.4948], ["Cl", "4b", 0, 0.5, 0.1365]], "relaxed_in": "r²SCAN+U+rVV10 (U = 3 eV on Cu)", "starting_structure": "a calculated one from the Materials Project"}, "ground_state": {"method": "r²SCAN+U+rVV10", "program": "dft", "energy_above_hull_meV_per_atom": 33, "magnetic_order": "antiferromagnetic"}, "notes_on_the_results": {"notes": ["They are fitted to E = −Σ J e·e over pairs of unit vectors, so a positive J favours parallel spins. There are 3 couplings, out to 9.0 Å, which take in those of longer bonds. Of the couplings, 1 is too small to tell from none, and taken as none. The fit misses the energies by 1.1 meV per spin, where those energies span 23 meV per spin. So large a misfit could hide weak couplings that matter, so the results are rough.", "All of one atom's couplings add up to: Cu +17.6 meV. In such a sum each counts as positive where it favours this order. In the model, parallel spins lie 22 meV per spin above this order, with the structure held.", "In the model this order is stable against every small turn, so no spiral, canting or other order lies lower.", "In one direction its order has next to no stiffness, since its layers or chains are hardly coupled or since couplings cancel, and a lone layer or chain of such spins never quite orders. So the Monte Carlo's figure is only an estimate: the temperature at which the order spreads across the finite sample that was simulated, or across one of its layers. Whether and where the real crystal orders would depend on its anisotropy and on quantum fluctuations, which are left out.", "The magnons are from linear spin-wave theory without anisotropy. The long waves' speed in the slowest direction couldn't be settled."]}, "run_times": {"this_property": ["r²SCAN+U+rVV10 single point, 10 runs (spin-polarised): from 7 s (14 atoms, 48 k-points) to 2.1 min (28 atoms, 36 k-points) on 16 vCPUs, summing to 7.8 min.", "r²SCAN+U+rVV10 single point, 2 runs (14 atoms, 50 k-points, spin-polarised): 39 to 58 s each on 4 vCPUs (Intel Xeon).", "UppASD, classical Heisenberg Monte Carlo temperature scan with the model's ground state and spin waves (2 spins and 8 couplings per cell, supercells of some thousands of spins): 25 s on 16 vCPUs (AMD EPYC).", "Together these used 2.3 vCPU-hours."]}}